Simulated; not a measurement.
{"fragment": "cyclo[C(CH3)CH2CH2CH2CH2CH2]", "formula": "C7H13", "face": "Mo(110)", "about": "Part of a network of reactions for the thermal atomic layer deposition of Mo on itself. The slab was cut from the crystal at rev-vdW-DF2's lattice (a = 3.149 Å), and is 6.7 Å thick, with its lowest 50% of atoms held. In rev-vdW-DF2's tests of this slab with Cl, CO and an adatom, a finer k-mesh than the energies' moved an energy of adsorption by up to 0.03 eV (1.5%), a wider cell (where the site was the same) by 0.02 eV (0.8%), and more held layers by 0.02 eV (0.9%), where the percentages are of those energies' mean size. ", "method": "Plane-wave PAW DFT. rev-vdW-DF2 made the structures and vibrations, from starts that learned potentials proposed, and r²SCAN+rVV10, optB88-vdW and RPBE are single points on those structures. optB88-vdW is close kin to rev-vdW-DF2, so their agreement shows little, and RPBE has no dispersion, so it binds large fragments too weakly. A star marks what is adsorbed. Each fragment is alone in its cell on a clean face, where a film that grows is crowded and rough. Energies are electronic, with no zero-point energy unless they say so. The slab is Mo64, with its lowest 32 atoms held, in a cell of 1.12 nm² by 25 Å, with a dipole correction. Its k-mesh is 2×2 shifted for structures and 3×3 for energies, which are extrapolated from a Gaussian smearing of 0.2 eV. Each energy had a search for lower electronic states. rev-vdW-DF2's also tested for a magnet, and the other methods have spin only where it found one. Free molecules and solids were relaxed in rev-vdW-DF2 too, in cells and meshes of their own, and each method has one cutoff for them and the slab. Atoms count as bonded within 1.22 times the sum of their covalent radii plus 0.1 Å, and hollows of different stacking aren't told apart. Wavenumbers are with the slab held still, so by the reduced mass the stretch of a bond to one of its atoms is too low, by up to about half where that atom is much the lighter.", "search": "The learned potential PET-MAD relaxed 112 starts, which were made by docking it at random sites. It then tried 96 changes to the lowest. Another learned potential relaxed 144 more starts. DFT relaxed 5 of the proposed structures.", "known_errors": ["Against 9 binding energies of H, O and small molecules on Ru, Rh and Ir, derived from measurements, the mean absolute error was 0.33 eV (29% of the mean size) in rev-vdW-DF2, 0.49 (43%) in r²SCAN+rVV10, 0.33 (29%) in optB88-vdW and 0.29 (25%) in RPBE. In rev-vdW-DF2, all of them were too strong. RPBE's error is mostly that of NH₃ and two alkanes, which it binds too weakly or not at all. In rev-vdW-DF2, 7 differences between them of over 0.2 eV (0.61 on average) were 25% off, and 100% had the right sign. So rev-vdW-DF2 missed our pass mark (0.2 eV and 25%, with differences under 50% off and 85% right in sign). Trends between faces are barely tested. No measured case had a halogen, a precursor or a large ligand, or was on Mo or a compound.", "A random 75 early fragments were searched again, about three times as hard and from another seed. In rev-vdW-DF2 that found a state over 0.1 eV lower (3% of a mean formation energy) in 6 of them, by at most 0.8 eV. The larger ones among them had had about 50 to 65 starts on PET-MAD, where later ones have 112."], "first_starts_that_became_something_else_on_PET-MAD": {"cyclo[C(CH3)CH2CH2CH2CH2CH]* + H*": 7, "cyclo[C(CH2)CH2CH2CH2CH2CH2]* + H*": 2, "cyclo[C(CH2)CH2CH2CH2CH2CH]* + 2 H*": 1}, "formation_energy_eV": {"reaction": "7 CH4(g) → cyclo[C(CH3)CH2CH2CH2CH2CH2]* + 7.5 H2(g)", "rev-vdW-DF2": 4.25, "r²SCAN+rVV10": 4.73, "optB88-vdW": 4.31, "RPBE": 6.79, "range": "2.54 eV, 51% of their mean size (0.48 eV without RPBE)", "signs": "agree"}, "in_rev-vdW-DF2": {"bonded": "C to 1 Mo (×4); H to 1 Mo (×3)", "bonds_to_the_slab_Å": {"C1–Mo(s)": [2.51], "H4–Mo(s)": [1.98], "C5–Mo(s)": [2.35], "C6–Mo(s)": [2.65], "H7–Mo(s)": [2.07], "C18–Mo(s)": [2.66], "H20–Mo(s)": [2.07]}, "own_bonds_Å": {"C1–H4": 1.19, "C1–C5": 1.5, "C5–C6": 1.52, "C6–H7": 1.15, "C6–C9": 1.54, "C9–C12": 1.52, "C12–C15": 1.52, "C5–C18": 1.52, "C15–C18": 1.54, "C18–H20": 1.15}, "bader_charge_e": -0.41, "bader_charges_e": {"C1": -0.07, "C5": -0.23, "C6": -0.03, "C9": 0.05, "C12": 0.05, "C15": 0.05, "C18": -0.03}, "work_function_eV": {"clean": 4.84, "with_it": 3.77}, "d_band_centre_of_the_bonded_atoms_when_clean_eV": -0.21, "largest_move_of_a_slab_atom_Å": 0.18, "wavenumbers_cm-1": "47 57 70 122 126 179 209 270 285 295 391 413 447 466 605 715 774 828 850 860 890 930 945 1012 1016 1040 1052 1084 1112 1134 1169 1231 1251 1252 1266 1293 1309 1309 1332 1338 1396 1423 1429 1440 1461 1464 1546 1949 2403 2405 2893 2909 2914 2933 2933 2946 2967 2968 2971 3011", "poses_and_their_eV_above_it_on_the_structures_mesh": [["C to 1 Mo (×4); H to 1 Mo (×3)", 0.0], ["C to 1 Mo (×3); H to 1 Mo (×3); C to 2 Mo", 0.09], ["C to 2 Mo; C to 1 Mo; H to 1 Mo", 0.22]], "structure_Å": "C1 0.00 0.00 2.66; H2 -0.77 -0.56 3.21; H3 0.27 0.91 3.21; H4 -0.66 0.47 1.78; C5 1.17 -0.84 2.25; C6 1.05 -2.30 2.65; H7 1.74 -2.97 2.02; H8 0.02 -2.66 2.53; C9 1.55 -2.64 4.07; H10 1.50 -3.73 4.22; H11 0.86 -2.17 4.80; C12 2.96 -2.11 4.30; H13 3.66 -2.61 3.60; H14 3.31 -2.36 5.32; C15 3.00 -0.60 4.07; H16 2.34 -0.10 4.80; H17 4.01 -0.20 4.22; C18 2.52 -0.25 2.65; H19 2.52 0.85 2.53; H20 3.37 -0.68 2.01; Mo(s) 0.28 -0.19 0.17; Mo(s) 1.16 -2.77 0.04; Mo(s) 3.00 -0.16 0.04"}, "run_times": ["a search for a fragment's poses with the learned potential PET-MAD (84 atoms): 462 s on 16 vCPUs (AMD EPYC).", "relaxations with a learned potential, and not DFT (84 atoms): 27 s on one shared H100.", "rev-vdW-DF2 relaxation of a slab, 6 runs (64 to 84 atoms): 29 to 452 s each on 16 vCPUs (AMD EPYC, Intel Xeon).", "rev-vdW-DF2 single point on a slab, with a search for lower electronic states, 4 runs (64 to 84 atoms): 20 to 466 s each on 16 vCPUs (AMD EPYC).", "r²SCAN+rVV10 single point on a slab, with a search for lower electronic states, 2 runs (64 to 84 atoms): 166 to 227 s each on 16 vCPUs (AMD EPYC).", "optB88-vdW single point on a slab, with a search for lower electronic states, 2 runs (64 to 84 atoms): 41 to 75 s each on 16 vCPUs (AMD EPYC).", "RPBE single point on a slab, with a search for lower electronic states, 2 runs (64 to 84 atoms): 45 to 63 s each on 16 vCPUs (AMD EPYC).", "rev-vdW-DF2 force constants of an adsorbate by finite differences in the DFT code, 4 runs (84 atoms): 618 to 797 s each on 16 vCPUs (AMD EPYC)."]}